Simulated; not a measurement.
{"formula": "Li4TiOsO6", "space_group": "C2", "property": "magnetic ground state among collinear orders", "method": {"name": "r²SCAN", "program": "dft", "known_error": "On insulators without a U in our tests, it told rightly whether a magnet has a net moment or is an antiferromagnet in 124 of 135, missed measured ordered moments by 0.4 μB on average, and gave an order to 9 of 22 that really have none. Its competing phases and elements may have used any of our builds. Put on one zero, their energies agreed within 0.13 meV per atom in nine of ten, but about one magnetic run in fifty ended in another state."}, "notes": ["The moments are spins alone, and a site's is that within a sphere whose radius is about 0.4 of its atom's shortest bond. That holds only a third to three quarters of a 4d or 5d ion's spin.", "A label such as O1 counts that element's sites, in the structure's order.", "The values with spin–orbit coupling rest on a further run, with no atom moved and the spins started along c. All the others leave it out.", "With spin–orbit coupling a gap in r²SCAN is usually too narrow, so it needn't be nearer the real one than the gap without.", "The magnetic orders were compared without spin–orbit coupling, which is strong on Os, and can change which is lowest."], "caution": "Some of these results are doubtful; see the notes after them.", "values": {"magnetic_order": "antiferromagnetic", "kind_of_order_is_decided_in_this_method": true, "net_moment_μB_per_formula_unit": 0.0, "site_moments_μB": {"Ti": [0.05, -0.05], "Os": [0.95, -0.95], "O1": [0.03, -0.03], "O2": [0.16, -0.16], "O3": [0.05, -0.05]}, "with_spin_orbit": {"sizes_of_spin_moments_μB": {"Os": 0.92, "O": {"from": 0.03, "to": 0.15}}}, "without_it_on_the_same_k_points": {"sizes_of_spin_moments_μB": {"Os": 0.95, "O": {"from": 0.03, "to": 0.16}}}, "list_of_orders": [{"order": "the ground state's order (spins opposed in half of the Os–Os pairs at 4.99 Å and all at 5.15 Å)", "energy_meV_per_magnetic_atom": -2.5}, {"order": "spins opposed in none of the Os–Os pairs at 4.99 Å and all at 5.15 Å", "energy_meV_per_magnetic_atom": -2.3}, {"order": "spins opposed in half of the Os–Os pairs at 4.99 Å and none at 5.15 Å", "energy_meV_per_magnetic_atom": -0.8}, {"order": "parallel spins", "energy_meV_per_magnetic_atom": 0}, {"order": "spins opposed in all of the Os–Os pairs at 4.99 Å and all at 5.15 Å", "energy_meV_per_magnetic_atom": 2.0}]}, "structure": {"cell": {"a": 5.083, "b": 8.584, "c": 5.147, "beta": 108.74}, "sites": [["Li", "2a", 0, 0, 0], ["Li", "2a", 0, 0.323, 0], ["Li", "2a", 0, 0.6601, 0], ["Li", "2b", 0, 0.1593, 0.5], ["Ti", "2b", 0, 0.8092, 0.5], ["Os", "2b", 0, 0.5022, 0.5], ["O", "4c", 0.2423, 0.8345, 0.2751], ["O", "4c", 0.2455, 0.4882, 0.2752], ["O", "4c", 0.2447, 0.6636, 0.7544]], "relaxed_in": "r²SCAN", "starting_structure": "a calculated one from the Open Quantum Materials Database"}, "ground_state": {"method": "r²SCAN", "program": "dft", "energy_above_hull_meV_per_atom": 41}, "notes_on_the_results": {"notes": ["By their coarse meshes of k-points, the list's energies can be several meV off.", "Spins are opposed in half of the Os–Os pairs at 4.99 Å and in all at 5.08 Å. The spins form alternating (1 1 −1) layers, 3.7 Å apart.", "This is the lowest state found from seven collinear starts. The list's distances and energies, per Os, are from rougher runs with fewer k-points, on the structure relaxed from parallel spins. With the full k-points, and relaxed only where that promised a gain, this state lies 2.5 meV per Os below parallel spins. Relaxing this order promised next to no gain, so its structure is the one to which the parallel start relaxed. The list leaves out further states, from +3.7 up.", "Without a U, the gap in r²SCAN of a compound with moments on an open d shell can be several times too narrow.", "By the formula's charges, its Os has four 5d electrons, and in an octahedron spin–orbit coupling usually leaves such an ion with no moment (J = 0). So the real crystal may well have no moments on Os, and no order of them. In our tests K₂OsBr₆ and Ba₂YIrO₆ kept their moments even with the coupling, though both are really non-magnetic (Warzanowski et al., doi:10.1103/PhysRevB.108.125120, 2023; and Hammerath et al., arXiv:1707.06027, 2017)."]}}